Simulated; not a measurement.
{"formula": "TaW2Mo", "space_group": "Immm", "property": "surface energy and work function", "of": {"face": "(1 0 1)", "termination": "half a plane of Mo, with W at 0.77 Å beneath it as cut"}, "method": {"name": "r²SCAN on a slab", "program": "dft", "known_error": "In our r²SCAN tests, work functions were 0.2 eV too low on average and up to 0.7 (37 faces of 16 crystals), and five elements' mean surface energies within 21% of measurement; compounds' are untested."}, "notes": ["The surface stress is rough: in our test on one face of a metal, it went from 0.8 to 1.9 N/m with the mesh and the thickness.", "The cut leaves half of one plane on each side, and a face that ends in a whole plane can have very different values.", "The cut breaks 18.5 W–Mo (2.74 to 3.22 Å), 18.5 W–W (2.76 to 3.19 Å), 9.3 Ta–Mo (2.76 Å), 9.3 Ta–W (2.80 Å), 4.6 Mo–Mo (3.19 Å) and 4.6 Ta–Ta (3.19 Å) bonds per nm², for the two new faces together.", "The slab is bare and stoichiometric. A learned potential (PET-OMat) chose its cut and starting positions, from which r²SCAN relaxed it. A reconstruction may have been missed, and no other thickness was tried.", "The values leave out spin–orbit coupling."], "structure": {"cell": {"a": 3.189, "b": 4.493, "c": 9.076}, "sites": [["Ta", "2a", 0, 0, 0], ["W", "4j", 0.5, 0, 0.2541], ["Mo", "2c", 0.5, 0.5, 0]], "relaxed_in": "r²SCAN", "starting_structure": "a calculated one from the Alexandria database", "slab": {"atoms": 40, "thickness_A": 15.0, "surface_cell": {"a": 5.31, "b": 8.28, "gamma": 100.5}}}, "values": {"surface_energy_J_per_m2": 3.76, "work_function_eV": 3.87, "tensile_surface_stress_averaged_over_directions_N_per_m": 3.5, "outer_atoms_move_out_from_slab_middle_A": {"Mo": -0.19}}, "ground_state": {"method": "r²SCAN", "program": "dft", "energy_above_hull_meV_per_atom": 6, "magnetic_order": "none"}, "notes_on_the_results": {"notes": ["Another cut of this face gives 3.78 J/m², as the mean of its two sides."]}, "run_times": {"this_property": ["The learned potential PET-OMat, first guess at the structure, which DFT may not use (4 atoms): 11 s on 4 vCPUs (AMD EPYC).", "The learned potential PET-OMat, screening and relaxations of candidate slabs, 4 runs (at most 112 atoms): from 20 s (1 face) to 1.7 min (13 faces) on 16 vCPUs, summing to 2.8 min.", "r²SCAN relaxation in a fixed cell, 6 runs (cell with vacuum): from 36 s (12 atoms, 108 k-points, 5 steps) to 2.2 min (40 atoms, 35 k-points, 6 steps) on 16 vCPUs (Intel Xeon), summing to 7.2 min.", "r²SCAN single point, 4 runs: from 34 s (4 atoms, 3,718 k-points) to 49 s (4 atoms, 3,315 k-points) on 4 vCPUs (AMD EPYC), summing to 2.9 min.", "r²SCAN single point, 7 runs: from 31 s (8 atoms, 1,694 k-points) to 4.1 min (40 atoms, 77 k-points, cell with vacuum) on 16 vCPUs (Intel Xeon), summing to 12 min.", "Together these used 6.1 vCPU-hours.", "These runs were for 6 cuts of its faces together."]}}